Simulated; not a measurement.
{"formula": "Sc3AsS", "space_group": "Pnma", "property": "relaxed structure and formation energy", "method": {"name": "r²SCAN", "program": "dft", "known_error": "On compounds other than oxides and halides in our tests, it missed measured formation enthalpies by 0.06 eV per atom and volumes by 1.6% on average. Its competing phases and elements may have used any of our builds. Put on one zero, their energies agreed within 0.13 meV per atom in nine of ten, but about one magnetic run in fifty ended in another state."}, "notes": ["A learned potential took the relaxation's first steps, and DFT finished it. No distortion of lower symmetry was looked for, except any that an order of spins or orbitals brings, so the crystal may be unstable against one.", "The hull is built from a list of measured and predicted phases of these elements, in the same method. Most of those were relaxed by a learned potential and then loosely by DFT, which in a few left the potential's cell as it was.", "In our tests the cohesive energies of 22 transition metals missed by 0.4 eV per atom on average, and a compound carries its elements' errors in proportion.", "The states at the Fermi level are averaged over about 0.1 eV.", "A label such as Sc1 counts that element's sites, in the structure's order.", "The formation energy is relative to hcp Sc (ferromagnetic in r²SCAN, unlike the real metal; the moments lower that metal by about 40 meV per Sc atom), black As (not its usual form) and orthorhombic S₈.", "Our list of phases has no other structure of this formula, so none was compared."], "caution": "Some of these results are doubtful; see the notes after them.", "values": {"formation_energy_eV_per_atom": -1.482, "energy_above_hull_meV_per_atom": 31, "cohesive_energy_eV_per_atom": 5.06, "band_gap_eV": 0.0, "states_at_fermi_level_per_eV_per_atom": 0.62, "unenhanced_sommerfeld_coefficient_mJ_per_K2_per_mol_of_atoms": 1.45, "density_g_per_cm3": 4.19, "volume_Å3_per_atom": 19.18, "magnetic_order": "antiferromagnetic", "kind_of_order_is_decided_in_this_method": false, "net_moment_μB_per_formula_unit": 0.0, "dimensions_of_bonding": 3, "is_polar": false, "nearest_neighbours_Å": {"Sc–S": 2.58, "Sc–As": 2.66}, "neighbours": {"Sc1": "3 S (2 at 2.70 and 1 at 2.77 Å), 2 As at 2.91 and 3.11 Å and 9 Sc at 3.24 to 3.53 Å", "Sc2": "3 S (2 at 2.58 and 1 at 2.78 Å), 2 As at 2.76 Å and 7 Sc at 3.12 to 3.44 Å", "Sc3": "1 S at 2.58 Å, 4 As (2 at 2.66 and 2 at 2.77 Å) and 8 Sc at 3.12 to 3.64 Å", "As": "8 Sc at 2.66 to 3.11 Å", "S": "7 Sc at 2.58 to 2.78 Å"}, "lowest_mixture_of_other_formulas": [{"formula": "ScS", "space_group": "P6_3/mmc", "share_of_atoms": 0.4, "formation_energy_eV_per_atom": -2.123, "structure_is_by_analogy": true}, {"formula": "Sc7As3", "space_group": "I4/mcm", "share_of_atoms": 0.333, "formation_energy_eV_per_atom": -0.996, "structure_is_from": "the Materials Project"}, {"formula": "Sc5As3", "space_group": "Pnma", "share_of_atoms": 0.267, "formation_energy_eV_per_atom": -1.244, "structure_is_from": "the Materials Project"}], "energy_above_that_mixture_meV_per_atom": 31}, "structure": {"cell": {"a": 7.128, "b": 3.784, "c": 14.22}, "sites": [["Sc", "4c", -0.0023, 0.25, 0.0992], ["Sc", "4c", 0.1406, 0.25, 0.5639], ["Sc", "4c", 0.3399, 0.25, 0.7766], ["As", "4c", 0.3796, 0.25, 0.2047], ["S", "4c", 0.2526, 0.25, 0.9526]], "relaxed_in": "r²SCAN", "before_relaxation": {"source": "a calculated one from the Alexandria database", "space_group": "Pnma", "cell": {"a": 7.118, "b": 3.795, "c": 14.212}, "sites": [["Sc", "4c", 0.0015, 0.25, 0.1024], ["Sc", "4c", 0.1406, 0.25, 0.5609], ["Sc", "4c", 0.3352, 0.25, 0.7782], ["As", "4c", 0.3811, 0.25, 0.2019], ["S", "4c", 0.2398, 0.25, 0.9531]]}}, "notes_on_the_results": {"notes": ["Through its 2 As and 3 S, Sc1 shares edges with 9 Sc, and corners with 14 Sc (Sc–S/As–Sc 89 to 153°). Through its 2 As and 3 S, Sc2 shares a face with 1 Sc, edges with 8 Sc, and corners with 13 Sc (Sc–S/As–Sc 122 to 151°). Through its 4 As and 1 S, Sc3 shares a face with 1 Sc, edges with 9 Sc, and corners with 13 Sc (Sc–S/As–Sc 122 to 153°).", "The relaxed crystal is itself among the listed phases, one from Alexandria.", "The magnetic order is undecided, since the lowest states are too close to rank with confidence. DFT often gives a metal weak moments that the real one lacks, so this one's may not be real."]}, "run_times": {"relaxation_and_ground_state": ["The learned potential PET-MAD, first guess at the structure, which DFT may not use (20 atoms): 12 s on 4 vCPUs (AMD EPYC).", "r²SCAN single point, 8 runs: from 28 s (20 atoms, 24 k-points, spin-polarised) to 9.3 min (40 atoms, 40 k-points, spin-polarised, light settings) on 4 vCPUs, summing to 23 min.", "r²SCAN single point, 8 runs (20 atoms, spin-polarised): from 12 s (80 k-points, light settings) to 5.0 min (252 k-points) on 16 vCPUs, summing to 8.8 min.", "r²SCAN single point (40 atoms, 48 k-points, spin-polarised, light settings): 6 s on one H100 GPU.", "r²SCAN relaxation (20 atoms, 96 k-points, spin-polarised, 6 steps): 5 s on one H100 GPU.", "r²SCAN single point (40 atoms, 48 k-points, spin-polarised, light settings): 71 s on 16 vCPUs (Intel Xeon).", "r²SCAN single point with band energies (20 atoms, 252 k-points, bands at 190 k-points, spin-polarised): 59 s on 16 vCPUs (AMD EPYC).", "Together these used 4.5 vCPU-hours and 11 s of an H100."]}}